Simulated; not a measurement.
{"formula": "Fe2B2O5", "space_group": "P-1", "property": "relaxed structure and ground state", "method": {"name": "revPBE", "program": "dft", "in_general": "The crystal is relaxed with density functional theory in a plane-wave PAW code, using revPBE, a GGA functional, with spin. DFT starts from a learned potential's guess (PET-MAD or PET-OMat) where that lies near the starting structure, and from the starting structure too where the guess goes far. A few collinear magnetic orders are tried wherever a moment survives, and the relaxation keeps the starting symmetry unless such an order lowers it. All this is at 0 K, for perfectly ordered crystals, without zero-point energy, spin–orbit coupling, a Hubbard U or long-range dispersion forces."}, "values": {"volume_Å3_per_atom": 10.23, "density_g_per_cm3": 3.85, "formation_energy_eV_per_atom": -1.586, "band_gap_eV": 0.31, "least_direct_gap_eV": 0.46, "magnetic_order": "antiferromagnetic", "net_spin_moment_μB_per_formula_unit": 0.0, "largest_atomic_spin_moment_μB": 3.38}, "structure": {"cell": {"a": 3.184, "b": 6.603, "c": 9.028, "alpha": 103.4, "beta": 88.91, "gamma": 93.88}, "sites": [["Fe", "2i", 0.1939, 0.3611, 0.1154], ["Fe", "2i", 0.2043, 0.781, 0.6711], ["B", "2i", 0.3264, 0.3117, 0.6348], ["B", "2i", 0.3545, 0.8686, 0.1681], ["O", "2i", 0.2747, 0.0735, 0.1711], ["O", "2i", 0.258, 0.2756, 0.4831], ["O", "2i", 0.2962, 0.5059, 0.7344], ["O", "2i", 0.2674, 0.6974, 0.0522], ["O", "2i", 0.4433, 0.1456, 0.6961]], "relaxed_in": "revPBE", "starting_structure": "a calculated one from the Materials Project", "before_relaxation": {"space_group": "P-1", "cell": {"a": 3.212, "b": 6.18, "c": 9.302, "alpha": 104.31, "beta": 90.26, "gamma": 91.57}, "sites": [["Fe", "2i", 0.241, 0.363, 0.1009], ["Fe", "2i", 0.2489, 0.7955, 0.6412], ["B", "2i", 0.3022, 0.3229, 0.6447], ["B", "2i", 0.3427, 0.8731, 0.1682], ["O", "2i", 0.2337, 0.0867, 0.178], ["O", "2i", 0.2376, 0.2768, 0.4969], ["O", "2i", 0.2536, 0.527, 0.7396], ["O", "2i", 0.2562, 0.6892, 0.0566], ["O", "2i", 0.4327, 0.1441, 0.703]]}}, "notes_on_the_results": {"notes": ["Relaxed Fe₂B₂O₅: space group P-1, 18 atoms in the primitive cell, 10.23 Å³ per atom, 3.85 g/cm³", "Neighbours: Fe1 and Fe2 have 6 O at 2.00 to 2.44 Å and 1 Fe at 2.60 Å [FeO₆ octahedron, uneven bonds, angles 59 to 108°]. B1 and B2 have 3 O at 1.35 to 1.42 Å. O1 and O3 have 1 B at 1.39 Å and 3 Fe at 2.07 to 2.22 Å. O2 has 1 B at 1.35 Å and 2 Fe at 2.00 and 2.18 Å. O4 has 1 B at 1.37 Å and 3 Fe (1 at 2.08, 1 at 2.26 and 1 at 2.41 Å). O5 has 2 B at 1.41 and 1.42 Å (135° apart) and 1 Fe at 2.44 Å.", "Formation energy: −1.586 eV per atom, from ferromagnetic bcc Fe (space group Im-3m), α-rhombohedral B (space group R-3m) and O₂ molecules.", "Magnetism: antiferromagnetic, with no net moment. Spins are parallel out to 3.56 Å, and opposed in all of the Fe2–Fe2 pairs at 4.38 Å and in all at 4.72 Å. The spins form alternating (011) layers, 4.7 Å apart. The moments within atomic spheres, whose radii are about 0.4 of each atom's shortest bond and so grow with it, are Fe1 ±3.38, Fe2 ±3.36, O1 ±0.10, O2 ±0.07, O3 ±0.11, O4 ±0.08 μB.", "This is the lowest state found from 40 collinear starts. On the structure relaxed from parallel spins, rougher runs with fewer k-points give the states these energies in meV per Fe, by the share of pairs that are opposed: this order (none of Fe1–Fe2 at 2.60 Å, none of Fe1–Fe1 at 3.38 Å, all of Fe2–Fe2 at 4.38 Å and all of Fe1–Fe1 at 4.83 Å), −9.0; none of Fe1–Fe2 at 2.60 Å, all of Fe1–Fe1 at 3.38 Å, all of Fe2–Fe2 at 4.38 Å and none of Fe1–Fe1 at 4.83 Å, −6.7; none of Fe1–Fe2 at 2.60 Å, all of Fe1–Fe1 at 3.38 Å, all of Fe2–Fe2 at 4.38 Å and all of Fe1–Fe1 at 4.83 Å, −5.8; parallel, 0; all of Fe1–Fe2 at 2.60 Å, none of Fe1–Fe1 at 3.38 Å, none of Fe2–Fe2 at 4.38 Å and none of Fe1–Fe1 at 4.83 Å, +268. With the full k-points, and relaxed only where that promised a gain, this state lies 9.0 meV per Fe below parallel spins. Relaxing this order promised next to no gain, so its structure is the one to which the parallel start relaxed. The list leaves out further states, from −5.6 up. In the list, the state at +268 is a metal.", "Band gap (revPBE): 0.31 eV, indirect. The least direct gap is 0.46 eV. That is in the zone of the magnetic cell, which is twice as large as the crystal's primitive cell and folds its bands."]}, "run_times": {"this_calculation": ["The learned potential PET-OMat, first guess at the structure, which DFT may not use (18 atoms): 10 s on 4 vCPUs (AMD EPYC).", "revPBE single point, 2 runs (18 atoms): 13 s (80 k-points, light settings) and 28 s (48 k-points, spin-polarised) on 4 vCPUs (AMD EPYC).", "revPBE single point, 47 runs (spin-polarised): from 4 s (18 atoms, 80 k-points, light settings) to 22 s (18 atoms, 200 k-points) on 16 vCPUs, summing to 7.9 min.", "revPBE relaxation, 2 runs (18 atoms, spin-polarised): 9 s (108 k-points, 2 steps) and 77 s (216 k-points, 14 steps) on 16 vCPUs.", "revPBE single point with band energies, 2 runs (36 atoms, 120 k-points, spin-polarised): 26 s (bands at 37 k-points) and 57 s (bands at 201 k-points) on 16 vCPUs (AMD EPYC).", "Together these used 2.9 vCPU-hours."]}}